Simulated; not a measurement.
{"formula": "Cd2ZnO3", "space_group": "Imm2", "property": "spin–orbit splittings at the band edges", "method": {"name": "r²SCAN with spin–orbit coupling", "program": "dft", "known_error": "In our tests on 11 semiconductors with no atom heavier than tellurium, r²SCAN's split-off energies were typically 5% under the measured ones (in Carrier and Wei, arXiv:cond-mat/0403409), while its gaps are usually too narrow, and its spin splittings have had only one test against measurement (Sakano et al., arXiv:1205.3005)."}, "notes": ["The bands, and so the gap, were made self-consistent with spin–orbit coupling, with no atom moved.", "The remaining notes are on the crystal's structure and ground state.", "The gap of an oxide of Zn, Cd, In or tetravalent Sn in r²SCAN is often half the real one."], "caution": "Some of these results are doubtful; see the notes after them.", "values": {"r²SCAN_gap_without_the_coupling_eV": 0.23, "r²SCAN_gap_with_the_coupling_eV": 0.21, "valence_top_at": "Γ", "conduction_bottom_at": "Γ", "valence_spin_splitting_meV": 2, "valence_spin_splitting_coefficient_α_eV_Å": 0.3, "conduction_spin_splitting_meV": 0, "conduction_spin_splitting_coefficient_α_eV_Å": 0.12}, "structure": {"cell": {"a": 3.421, "b": 10.412, "c": 4.925}, "sites": [["Cd", "4d", 0, 0.3368, 0], ["Zn", "2a", 0, 0, 0.0044], ["O", "2b", 0, 0.5, 0.7156], ["O", "4d", 0, 0.1548, 0.7772]], "relaxed_in": "r²SCAN", "starting_structure": "a calculated one from the Alexandria database"}, "ground_state": {"method": "r²SCAN", "program": "dft", "energy_above_hull_meV_per_atom": 77, "magnetic_order": "none"}, "notes_on_the_results": {"notes": ["r²SCAN's gap with the coupling, 0.21 eV, is well under HSE06's with spin–orbit coupling, 1.25, which can make the spin splittings many times too large.", "Without the coupling, the valence edge at Γ has three levels within 33 meV. With it, the second pair of levels there lies 44 meV lower than the first, and the third 59 meV lower. The closest fit to one threefold level has a split-off energy of 46 meV, with the reverse of the coupling's sign in p orbitals. That doesn't count as a value, since unrelated levels can fit so small an energy by chance.", "Without the coupling, the conduction edge isn't a threefold level that lies clear of the other bands, so it gets no split-off energy.", "Spins at the valence edge: the band's two branches lie 1.9 meV apart. The edge lies 0.003 Å⁻¹ from Γ, where time reversal makes them meet, and under 1 meV higher than the band there. Near Γ they part by 2αk, with a linear coefficient α of 0.30 eV Å along [0 1 0], 0.16 along [1 0 0], and next to nothing at right angles to both. The spins keep mostly to one axis, along [1 0 0]. Their component along it makes up 93% of their squared length, with each direction of k weighted by its splitting squared. But the spin–orbit field that splits the branches keeps less to one axis than the spins do, since they follow it more fully along some axes than along others. The field's share, which is the largest α² over the sum of α² along α's three principal axes, is 78%, and counts as the overall share.", "Spins at the conduction edge: the band's two branches lie within 1 meV of each other. Near Γ they part by 2αk, with a linear coefficient α of 0.12 eV Å along [1 0 0], 0.05 along [0 1 0], and next to nothing at right angles to both. The spins circle round the point at right angles to k, in Rashba's pattern. Their component along any one axis makes up at most 83% of their squared length, with each direction of k weighted by its splitting squared."]}, "run_times": {"this_property": ["r²SCAN+SOC single point with band energies (6 atoms, 160 k-points, with a search for the band edges): 20 s on 16 vCPUs (AMD EPYC)."]}}